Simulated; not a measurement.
{"formula": "TiCoPtIn", "space_group": "F-43m", "property": "optical response and colour of a metal", "method": {"name": "r²SCAN", "program": "dft", "known_error": "In our tests on 21 metals, its reflectance near 633 nm missed the measured one by 4 percentage points in the median, but by 19 to 28 in copper, TiN and AuAl₂, and in an earlier test by 38 in VN."}, "notes": ["The spectrum is that of independent particles, without local fields or spin–orbit coupling. The free electrons' damping isn't calculated, but taken as 0.1 eV. The transitions between bands are smeared by 0.1 eV, and their lifetimes, which would smooth peaks and dips, are left out.", "A reflectance is a flat surface's at normal incidence, and the colour is that of its mirror reflection in daylight. They and ε are means over polarisations. The film is free-standing and has that mean ε, and the sunlight is AM1.5G. The sphere is far smaller than the wavelength, and a value for a range is a mean over photon energy. The dip is the lowest clear local minimum from 390 to 750 nm, and its place is only rough.", "These are the figures of the magnetic order that is given, and can change much with that order. The plasma energy and colour can be far off if the moments are false.", "The lowest plasmon is taken as the first energy at which ε₁ rises through zero with an ε₂ under 2, or under 5 if that zero is sharp. The strongest peak of energy loss can lie far higher. Over 8 eV ε₁ often grazes zero, so the plasmon can be many eV wide, and another zero could have counted. Its energy hasn't been tested against measurement.", "The remaining notes are on the crystal's structure and ground state.", "r²SCAN puts the magnetic metals Cr, Fe and Co too low in energy beside many of their compounds, so one that has been made can seem unstable, most of all where that element is among its competing phases.", "r²SCAN can give a metal moments that are too large, or that the real one lacks, and can choose the wrong order."], "caution": "The crystal's structure or ground state is in some doubt; see the notes after the results.", "structure": {"cell": {"a": 6.291}, "sites": [["Ti", "4a", 0, 0, 0], ["Co", "4c", 0.25, 0.25, 0.25], ["Pt", "4d", 0.75, 0.75, 0.75], ["In", "4b", 0.5, 0.5, 0.5]], "relaxed_in": "r²SCAN", "starting_structure": "a calculated one from the Alexandria database"}, "values": {"unscreened_plasma_energy_of_free_electrons_eV": 2.02, "lowest_plasmon_eV": 13.84, "interband_onset_eV": 0.74, "reflectance_percent": {"450 nm": 50, "550 nm": 51, "633 nm": 53, "650 nm": 52}, "permittivity_at_633_nm": {"ε1": 16, "ε2": 25}, "dip_in_reflectance": {"wavelength_nm": 510, "reflectance_percent": 48}, "interband_ε2": {"0.5 eV": 0.13, "0.75 eV": 1.1, "1 eV": 22, "1.25 eV": 27, "1.5 eV": 17, "2 eV": 26, "3 eV": 20, "5 eV": 10}, "colour_CIELAB": {"L*": 77, "a*": 2, "b*": 1, "C*": 3}, "sunlight_absorbed_by_an_opaque_piece_percent": 49, "daylight_through_a_10_nm_film_percent": 19, "absorption_of_a_small_sphere_in_water_um2_per_um3": {"400 to 700 nm": 9.3, "700 to 1350 nm": 2.9}, "mean_interband_ε2_from_800_to_2500_nm": 15}, "ground_state": {"method": "r²SCAN", "program": "dft", "energy_above_hull_meV_per_atom": 13, "magnetic_order": "ferromagnetic", "kind_of_order_is_decided_in_this_method": false}, "notes_on_the_results": {"notes": ["The mean ε₁ first rises through zero at 0.36 eV, but with an ε₂ of 8.1 that is too damped to count as a plasmon. The lowest zero that is sharp, or has little loss, is the plasmon at 13.84 eV.", "Up to 8 eV, the mean ε₂ of the transitions between bands has local peaks of 30 at 1.2 eV, 26 at 2.0 eV and 13 at 5.5 eV. It first reaches 1 at 0.74 eV. A clear window, in which it stays under 1 just above the plasmon, is looked for only where the plasmon lies under 5 eV.", "The absorption of a small sphere of it in water has no strong, clear peak between 0.5 and 5 eV, but rises to 46 μm² per μm³ by 5 eV. The sphere's plasmon needs ε₁ near −3.5 and a small ε₂.", "The remaining notes are on the crystal's structure and ground state.", "The magnetic order is undecided, since the lowest states are too close to rank with confidence."]}, "run_times": {"this_property": ["r²SCAN single point with independent-particle optics (4 atoms, 3,456 k-points, 67 bands, k·p interpolation between the k-points, spin-polarised): 89 s on 4 vCPUs (Intel Xeon)."]}}